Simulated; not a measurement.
{"formula": "CsTl2MgCl5", "space_group": "Immm", "property": "spin–orbit splittings at the band edges", "method": {"name": "r²SCAN with spin–orbit coupling", "program": "dft", "known_error": "In our tests on 11 semiconductors with no atom heavier than tellurium, r²SCAN's split-off energies were typically 5% under the measured ones (in Carrier and Wei, arXiv:cond-mat/0403409), while its gaps are usually too narrow, and its spin splittings have had only one test against measurement (Sakano et al., arXiv:1205.3005)."}, "notes": ["The bands, and so the gap, were made self-consistent with spin–orbit coupling, with no atom moved.", "The crystal has an inversion, which with time reversal keeps every level twofold, so no band's spins are split.", "Coordinates of k are in the reciprocal axes of the conventional cell.", "The remaining notes are on the crystal's structure and ground state.", "Without spin–orbit coupling, the gap in r²SCAN+rVV10 of a halide of Tl or Pb is typically about 10% too narrow.", "With spin–orbit coupling a gap in r²SCAN+rVV10 is usually too narrow, so it needn't be nearer the real one than the gap without."], "values": {"r²SCAN_gap_without_the_coupling_eV": 4.2, "r²SCAN_gap_with_the_coupling_eV": 3.9, "valence_top_at": "zone-boundary point k = (0, 0, 1)", "conduction_bottom_at": "zone-boundary point k = (0, 0, 1)", "valence_spin_splitting_meV": 0, "valence_spin_splitting_coefficient_α_eV_Å": 0, "conduction_spin_splitting_meV": 0, "conduction_spin_splitting_coefficient_α_eV_Å": 0}, "structure": {"cell": {"a": 4.895, "b": 7.404, "c": 14.92}, "sites": [["Cs", "2a", 0, 0, 0], ["Tl", "4j", 0.5, 0, 0.291], ["Mg", "2c", 0.5, 0.5, 0], ["Cl", "2d", 0.5, 0, 0.5], ["Cl", "8l", 0, 0.2363, 0.3787]], "relaxed_in": "r²SCAN+rVV10", "starting_structure": "a calculated one from the Alexandria database"}, "ground_state": {"method": "r²SCAN+rVV10", "program": "dft", "energy_above_hull_meV_per_atom": 32, "magnetic_order": "none"}, "notes_on_the_results": {"notes": ["Without the coupling, neither edge is a threefold level that lies clear of the other bands, so no split-off energy is given."]}, "run_times": {"this_property": ["r²SCAN single point, 2 runs (9 atoms): 12 s (135 k-points) and 13 s (45 k-points) on 4 vCPUs (Intel Xeon).", "r²SCAN single point with band energies, 2 runs (9 atoms, 45 k-points): 10 s (bands at 4 k-points) and 17 s (bands at 43 k-points) on 4 vCPUs (Intel Xeon).", "r²SCAN+SOC single point with band energies (9 atoms, 45 k-points, with a search for the band edges over many further k-points): 13 s on 16 vCPUs (Intel Xeon).", "Together these used 6.9 vCPU-minutes."]}}